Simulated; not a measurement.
{"series": "A molecule breaks one of a surface atom's bonds (the etchant: NF₃; the proton's relay: none; the surface: Si(100)-(2×1), with one Cl on each dimer atom; the site: 1; the atom's end groups: Cl; the atom's bonds to the solid: 3; the kind of bond: one to the solid)", "what_changes": "the bond", "about": "These values are gathered from the members' own records, and the series may have further members that aren't given here. A pair of members is compared in the methods that have both. The methods disagree on it if two put it in opposite orders, each by more than any stated margin, and it's otherwise too close to tell if one is within that margin. Signs are counted likewise. A percentage is null where the mean size is within the margin. Agreement between methods doesn't show that they're right.", "quantities": [{"quantity": "the adsorption energy, in eV", "methods_and_checks": [{"for": ["to *Si (a back bond)"], "about": "Plane-wave PAW DFT on slabs in VASP 6.6.1, with no zero-point terms. A learned potential proposed the structures, r²SCAN+rVV10 converged them, and any other method is a single point on those. Where 17 saddles from the same search were set against experiments, mostly for small molecules on silicon and metals, r²SCAN+rVV10's energy from the gas was off by 0.38 eV on average (70% of their mean size), and too low in 16. Against seven measured activation energies of eliminations from silanes, halodisilanes and germanes in the gas, r²SCAN+rVV10 with zero-point terms was off by 0.18 eV on average (8%), and missed our mark on the changes between like reactions (0.28 eV off, or about 100% of their mean size). On those molecules ωB97M-V (7%) and CCSD(T) (5%) met our marks. The highest step of one atom's removal didn't predict the measured activation energies of eight whole etches of Si and SiO₂, and missed our mark. Three of those, all by halogens or their atoms, had a stage for which no path to a stable product was found, and the other five were off by 0.8 eV on average (about 80%). These checks, and any counts of repeated searches, are from calculations in our DFT code, another code. The quickest 26 of 28 steps that were searched afresh in both codes had the same sort of outcome, though in one a search found only a part of the path. Their r²SCAN+rVV10 barriers and other energies differed by a mean 0.018 eV (under 2%), and by at most 0.05 eV but for two reaction energies (0.13 and 0.28 eV), whose searches probably found different products. The other 2 weren't compared. RPBE has no dispersion term, so can put a state that dispersion binds, as it does a large adsorbed molecule, far too high. The methods' agreement is therefore also counted without it."}, {"for": ["to *SiCl (a dimer bond)"], "about": "Plane-wave PAW DFT on slabs in VASP 6.6.1, with no zero-point terms. A learned potential proposed the structures, r²SCAN+rVV10 converged them, and any other method is a single point on those. Where 17 saddles from the same search were set against experiments, mostly for small molecules on silicon and metals, r²SCAN+rVV10's energy from the gas was off by 0.38 eV on average (70% of their mean size), and too low in 16. Against seven measured activation energies of eliminations from silanes, halodisilanes and germanes in the gas, r²SCAN+rVV10 with zero-point terms was off by 0.18 eV on average (8%), and missed our mark on the changes between like reactions (0.28 eV off, or about 100% of their mean size). On those molecules ωB97M-V (7%) and CCSD(T) (5%) met our marks. The highest step of one atom's removal didn't predict the measured activation energies of eight whole etches of Si and SiO₂, and missed our mark. Three of those, all by halogens or their atoms, had a stage for which no path to a stable product was found, and the other five were off by 0.8 eV on average (about 80%). These checks, and any counts of repeated searches, are from calculations in our DFT code, another code. The quickest 26 of 28 steps that were searched afresh in both codes had the same sort of outcome, though in one a search found only a part of the path. Their r²SCAN+rVV10 barriers and other energies differed by a mean 0.018 eV (under 2%), and by at most 0.05 eV but for two reaction energies (0.13 and 0.28 eV), whose searches probably found different products. The other 2 weren't compared. RPBE has no dispersion term, so can put a state that dispersion binds, as it does a large adsorbed molecule, far too high. The methods' agreement is therefore also counted without it. A value “on a cluster” is a hybrid's on the slab, corrected to the named method on a cluster that is cut from it, and so isn't independent of that hybrid's."}], "members": [{"member": "to *Si (a back bond)", "note": "Its own record lists a doubt. A search for the etchant's first reaction there has a record of its own.", "r²SCAN+rVV10": -0.17, "HSE06-D3(BJ)": -0.11, "rev-vdW-DF2": -0.14, "RPBE": 0.09}, {"member": "to *SiCl (a dimer bond)", "note": "Its own record lists a doubt. One of its states has no gap, and so no true spin state.", "r²SCAN+rVV10": -0.14, "HSE06-D3(BJ)": -0.09, "rev-vdW-DF2": -0.11, "RPBE": 0.08, "ωB97M-V on a cluster": -0.1}], "agreement": {"margin": 0.03, "all methods but RPBE and ωB97M-V on a cluster": {"on_each_member's_sign": {"agree": 2, "disagree": 0}, "on_each_pair's_order": {"agree": 0, "disagree": 0, "too_close_to_tell": 1}}, "all methods": {"on_each_member's_sign": {"agree": 0, "disagree": 2}, "on_each_pair's_order": {"agree": 0, "disagree": 0, "too_close_to_tell": 1}}, "HSE06-D3(BJ) against r²SCAN+rVV10": {"on_each_member's_sign": {"agree": 2, "disagree": 0}, "on_each_pair's_order": {"agree": 0, "disagree": 0, "too_close_to_tell": 1}, "mean_difference": 0.055, "mean_absolute_difference_as_percent_of_the_mean_size": 35.5, "mean_absolute_difference_in_changes_between_members_as_percent_of_their_mean_size": null}, "rev-vdW-DF2 against r²SCAN+rVV10": {"on_each_member's_sign": {"agree": 2, "disagree": 0}, "on_each_pair's_order": {"agree": 0, "disagree": 0, "too_close_to_tell": 1}, "mean_difference": 0.03, "mean_absolute_difference_as_percent_of_the_mean_size": 19.4, "mean_absolute_difference_in_changes_between_members_as_percent_of_their_mean_size": null}, "RPBE against r²SCAN+rVV10": {"on_each_member's_sign": {"agree": 0, "disagree": 2}, "on_each_pair's_order": {"agree": 0, "disagree": 0, "too_close_to_tell": 1}, "mean_difference": 0.24, "mean_absolute_difference_as_percent_of_the_mean_size": 154.8, "mean_absolute_difference_in_changes_between_members_as_percent_of_their_mean_size": null}}}, {"quantity": "the reaction energy, in eV", "methods_and_checks": [{"for": ["to *Si (a back bond)"], "about": "Plane-wave PAW DFT on slabs in VASP 6.6.1, with no zero-point terms. A learned potential proposed the structures, r²SCAN+rVV10 converged them, and any other method is a single point on those. Where 17 saddles from the same search were set against experiments, mostly for small molecules on silicon and metals, r²SCAN+rVV10's energy from the gas was off by 0.38 eV on average (70% of their mean size), and too low in 16. Against seven measured activation energies of eliminations from silanes, halodisilanes and germanes in the gas, r²SCAN+rVV10 with zero-point terms was off by 0.18 eV on average (8%), and missed our mark on the changes between like reactions (0.28 eV off, or about 100% of their mean size). On those molecules ωB97M-V (7%) and CCSD(T) (5%) met our marks. The highest step of one atom's removal didn't predict the measured activation energies of eight whole etches of Si and SiO₂, and missed our mark. Three of those, all by halogens or their atoms, had a stage for which no path to a stable product was found, and the other five were off by 0.8 eV on average (about 80%). These checks, and any counts of repeated searches, are from calculations in our DFT code, another code. The quickest 26 of 28 steps that were searched afresh in both codes had the same sort of outcome, though in one a search found only a part of the path. Their r²SCAN+rVV10 barriers and other energies differed by a mean 0.018 eV (under 2%), and by at most 0.05 eV but for two reaction energies (0.13 and 0.28 eV), whose searches probably found different products. The other 2 weren't compared. RPBE has no dispersion term, so can put a state that dispersion binds, as it does a large adsorbed molecule, far too high. The methods' agreement is therefore also counted without it."}, {"for": ["to *SiCl (a dimer bond)"], "about": "Plane-wave PAW DFT on slabs in VASP 6.6.1, with no zero-point terms. A learned potential proposed the structures, r²SCAN+rVV10 converged them, and any other method is a single point on those. Where 17 saddles from the same search were set against experiments, mostly for small molecules on silicon and metals, r²SCAN+rVV10's energy from the gas was off by 0.38 eV on average (70% of their mean size), and too low in 16. Against seven measured activation energies of eliminations from silanes, halodisilanes and germanes in the gas, r²SCAN+rVV10 with zero-point terms was off by 0.18 eV on average (8%), and missed our mark on the changes between like reactions (0.28 eV off, or about 100% of their mean size). On those molecules ωB97M-V (7%) and CCSD(T) (5%) met our marks. The highest step of one atom's removal didn't predict the measured activation energies of eight whole etches of Si and SiO₂, and missed our mark. Three of those, all by halogens or their atoms, had a stage for which no path to a stable product was found, and the other five were off by 0.8 eV on average (about 80%). These checks, and any counts of repeated searches, are from calculations in our DFT code, another code. The quickest 26 of 28 steps that were searched afresh in both codes had the same sort of outcome, though in one a search found only a part of the path. Their r²SCAN+rVV10 barriers and other energies differed by a mean 0.018 eV (under 2%), and by at most 0.05 eV but for two reaction energies (0.13 and 0.28 eV), whose searches probably found different products. The other 2 weren't compared. RPBE has no dispersion term, so can put a state that dispersion binds, as it does a large adsorbed molecule, far too high. The methods' agreement is therefore also counted without it. A value “on a cluster” is a hybrid's on the slab, corrected to the named method on a cluster that is cut from it, and so isn't independent of that hybrid's."}], "members": [{"member": "to *Si (a back bond)", "note": "Its own record lists a doubt. A search for the etchant's first reaction there has a record of its own. It's to the lowest product found. The first search's product gives -1.33 eV in r²SCAN+rVV10.", "r²SCAN+rVV10": -1.9, "HSE06-D3(BJ)": -1.47, "rev-vdW-DF2": -1.73, "RPBE": -0.3}, {"member": "to *SiCl (a dimer bond)", "note": "Its own record lists a doubt. One of its states has no gap, and so no true spin state. It's to the lowest product found. The path's own is -2.09 eV in r²SCAN+rVV10. ", "r²SCAN+rVV10": -2.75, "HSE06-D3(BJ)": -2.4, "rev-vdW-DF2": -2.48, "RPBE": -1.09}], "agreement": {"margin": 0.03, "all methods but RPBE": {"on_each_member's_sign": {"agree": 2, "disagree": 0}, "on_each_pair's_order": {"agree": 1, "disagree": 0}}, "all methods": {"on_each_member's_sign": {"agree": 2, "disagree": 0}, "on_each_pair's_order": {"agree": 1, "disagree": 0}}, "HSE06-D3(BJ) against r²SCAN+rVV10": {"on_each_member's_sign": {"agree": 2, "disagree": 0}, "on_each_pair's_order": {"agree": 1, "disagree": 0}, "mean_difference": 0.39, "mean_absolute_difference_as_percent_of_the_mean_size": 16.8, "mean_absolute_difference_in_changes_between_members_as_percent_of_their_mean_size": 9.4}, "rev-vdW-DF2 against r²SCAN+rVV10": {"on_each_member's_sign": {"agree": 2, "disagree": 0}, "on_each_pair's_order": {"agree": 1, "disagree": 0}, "mean_difference": 0.22, "mean_absolute_difference_as_percent_of_the_mean_size": 9.5, "mean_absolute_difference_in_changes_between_members_as_percent_of_their_mean_size": 11.8}, "RPBE against r²SCAN+rVV10": {"on_each_member's_sign": {"agree": 2, "disagree": 0}, "on_each_pair's_order": {"agree": 1, "disagree": 0}, "mean_difference": 1.63, "mean_absolute_difference_as_percent_of_the_mean_size": 70.1, "mean_absolute_difference_in_changes_between_members_as_percent_of_their_mean_size": 7.1}}}]}